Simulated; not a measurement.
{"formula": "Zr2Te3", "space_group": "R-3", "property": "Bader charges", "method": {"name": "r²SCAN+rVV10, with Bader's analysis of the density", "program": "our DFT code", "known_error": "In our tests on over 100 crystals, our DFT code's and VASP's mean charges of an element differed by 0.01 e in the median, and by about 0.3 e at most, in perchlorates, where our DFT code's match a calculation with all the electrons."}, "notes": ["Sites are numbered by element in the order of the structure's list, and are given only where an element's atoms differ by 0.05 e or more.", "A Bader charge is not an oxidation state: in a salt it's usually smaller, and in an alloy it also counts how the atoms share the space.", "Our own script averages the atoms' charges, and gives any maximum of the density on a bond between two like atoms of a non-metal or metalloid to those atoms.", "Electrons between the atoms, as in an electride, count as an atom's unless the density has a maximum there.", "The values leave out spin–orbit coupling."], "structure": {"cell": {"a": 6.984, "c": 20.132}, "sites": [["Zr", "3a", 0, 0, 0], ["Zr", "3b", 0, 0, 0.5], ["Zr", "6c", 0, 0, 0.1608], ["Te", "18f", 0.0024, 0.3486, 0.9214]], "relaxed_in": "r²SCAN+rVV10", "starting_structure": "a calculated one from the Materials Project"}, "values": {"mean_charges_e": {"Zr": 1.56, "Te": -1.04}, "charges_of_unlike_sites_e": {"Zr1": 1.48, "Zr2": 1.64, "Zr3": 1.56}, "mean_basin_volumes_Å3": {"Zr": 15.8, "Te": 36.7}}, "ground_state": {"method": "r²SCAN+rVV10", "program": "our DFT code", "energy_above_hull_meV_per_atom": 2, "magnetic_order": "none"}, "run_times": {"this_property": ["Our DFT code, r²SCAN+rVV10 single point with Bader charges (10 atoms, 7×7×7 k-mesh): 14 s on 16 vCPUs (AMD EPYC)."]}}